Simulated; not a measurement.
{"formula": "NaTaO3", "space_group": "Pnma", "property": "lattice thermal conductivity", "of": {"temperature_K": 300}, "method": {"name": "the phonons' Boltzmann equation with three-phonon, four-phonon and isotope scattering, and wave-like tunnelling between branches, on forces from r²SCAN", "program": "The DFT code, phono3py 4.13 and FourPhonon 1.3, with our own scripts for the force constants", "known_error": "In our test of r²SCAN near 300 K on 44 crystals that are bonded in three dimensions, it lay typically 13% above single crystals' measured values and 50% above polycrystals', and one in ten was off by a factor of 2."}, "notes": ["The conductivity is a mean over directions, for the perfect lattice as it is at 0 K, whether or not that survives to this temperature.", "The force constants were fitted to the forces in 70 randomly displaced supercells, with Born charges found by perturbation theory with r²SCAN.", "The strongest bonds set the cubic forces' share, which says little of a loosely held atom.", "The carriers' medians are weighted by the heat that each mode carries, and that of the free path needn't be the product of the other two. These medians follow whichever modes still carry the heat, so more scattering can raise them.", "Branches are counted from the lowest at each wavevector.", "The phonons' mesh has 315 wavevectors, and a listed mode's share of the heat is that of all its equivalent wavevectors together. The modes nearest Γ also stand for the longer waves that the mesh misses, so their shares, and those of the lowest frequencies, depend on the mesh.", "Tunnelling between branches is in the conductivity, and is left out of the shares of the heat and of the medians.", "Wavevectors q are in the reciprocal axes of the conventional cell.", "The values leave out spin–orbit coupling.", "The remaining notes are on the crystal's structure and ground state.", "In a wide-gap oxide of Ti, V, Nb, Ta, Mo or W, the gap in r²SCAN is typically 0 to 15% below the measured edge of absorption, by our tests.", "With spin–orbit coupling a gap in r²SCAN is usually too narrow, so it needn't be nearer the real one than the gap without."], "values": {"conductivity_W_per_m_K": 4.5, "conductivity_by_axis_W_per_m_K": {"a": 4.7, "b": 4.3, "c": 4.7}, "isotopically_pure_conductivity_W_per_m_K": 4.5, "conductivity_in_100_nm_grains_W_per_m_K": 4.2, "conductivity_by_axis_within_one_100_nm_grain_W_per_m_K": {"a": 4.3, "b": 4.0, "c": 4.3}, "frequency_below_which_heat_is_carried_in_100_nm_grains_cm-1": {"50%": 95, "90%": 351}, "percent_of_heat_by_the_lowest_three_branches_in_100_nm_grains": 38, "lattice_thermal_diffusivity_mm2_per_s": 1.6, "isochoric_heat_capacity_MJ_per_m3_K": 2.82, "heat_carriers": {"median_free_path_nm": 7.5, "median_speed_km_per_s": 2.9, "median_lifetime_ps": 2.4, "percent_of_heat_capacity_that_carries_half_the_heat": 4.5}, "frequency_below_which_heat_is_carried_cm-1": {"50%": 93, "90%": 343}, "percent_of_heat_by_frequency_cm-1": {"0 to 50": 12, "50 to 100": 46, "100 to 150": 15, "150 to 200": 6, "200 to 250": 4, "250 to 300": 5, "300 to 350": 4, "350 to 400": 4, "over 400": 5}, "percent_of_heat_by_branch": {"1": 14, "2": 14, "3": 13, "4": 12, "5": 7, "6": 7, "7 to 60": 33}, "modes_that_carry_the_most_heat": [{"branch": 3, "at": "q = (0, 0, 1/9)", "equivalent_wavevectors": 2, "frequency_cm-1": 40, "speed_km_per_s": 5.7, "lifetime_ps": 12, "percent_of_heat": 1.6}, {"branch": 2, "at": "q = (1/7, 0, 1/9)", "equivalent_wavevectors": 4, "frequency_cm-1": 35, "speed_km_per_s": 2.8, "lifetime_ps": 14, "percent_of_heat": 1.1}, {"branch": 1, "at": "q = (0, 0, 1/9)", "equivalent_wavevectors": 2, "frequency_cm-1": 22, "speed_km_per_s": 2.8, "lifetime_ps": 32, "percent_of_heat": 1.1}, {"branch": 3, "at": "q = (0, 1/5, 1/9)", "equivalent_wavevectors": 4, "frequency_cm-1": 61, "speed_km_per_s": 5.1, "lifetime_ps": 4.1, "percent_of_heat": 1.0}, {"branch": 4, "at": "q = (1/7, 1/5, 1/9)", "equivalent_wavevectors": 8, "frequency_cm-1": 79, "speed_km_per_s": 4.6, "lifetime_ps": 2.7, "percent_of_heat": 1.0}, {"branch": 1, "at": "q = (0, 1/5, 0)", "equivalent_wavevectors": 2, "frequency_cm-1": 27, "speed_km_per_s": 2.7, "lifetime_ps": 22, "percent_of_heat": 1.0}, {"branch": 6, "at": "q = (3/7, 1/5, 1/3)", "equivalent_wavevectors": 8, "frequency_cm-1": 104, "speed_km_per_s": 5.6, "lifetime_ps": 2.2, "percent_of_heat": 0.9}, {"branch": 3, "at": "q = (1/7, 0, 0)", "equivalent_wavevectors": 2, "frequency_cm-1": 51, "speed_km_per_s": 5.4, "lifetime_ps": 5.1, "percent_of_heat": 0.9}], "heat_capacity_weighted_anharmonic_linewidth_percent_of_frequency": 3.2, "cubic_forces_at_classical_thermal_displacements_percent_of_harmonic": 14, "four_phonon_percent_of_heat_carrying_phonons_scattering": 14, "tunnelling_percent_of_conductivity": 17}, "structure": {"cell": {"a": 5.522, "b": 7.77, "c": 5.455}, "sites": [["Na", "4c", 0.0258, 0.25, 0.5047], ["Ta", "4a", 0, 0, 0], ["O", "4c", -0.0139, 0.25, 0.0693], ["O", "8d", 0.2129, 0.5355, 0.2881]], "relaxed_in": "r²SCAN", "starting_structure": "a measured one from the Crystallography Open Database"}, "ground_state": {"method": "r²SCAN", "program": "dft", "energy_above_hull_meV_per_atom": 0, "magnetic_order": "none"}, "notes_on_the_results": {"notes": ["The conductivity would be 15% higher without four-phonon scattering, and 2% lower in the relaxation-time approximation.", "Our own correction for the longest sound waves, which phono3py's mesh samples poorly, gives 5% of the conductivity.", "The grains' walls are taken to scatter every phonon. The conductivity in grains includes 0.78 W/(m K) of tunnelling, which was calculated again with the walls' scattering added to the modes' widths. The values by axis within one grain include tunnelling.", "Tunnelling isn't calculated again for the mean values without four-phonon scattering and with one isotope of each element, but is held at 0.78 W/(m K).", "By the fitted force constants, the lowest optical mode at Γ is 62 cm⁻¹, moving the atoms mostly along a, with 98% of its kinetic energy on Ta; and the lowest mode of the waves that double the cell, at q = (0, 1/2, 0), is 52 cm⁻¹, moving the atoms mostly along c, with 89% of its kinetic energy on Ta. A mode can be low because its atoms are heavy, so these shares needn't show which atom is held most loosely.", "A separate calculation of its harmonic spectrum, by frozen waves, found no imaginary mode at its own wavevectors."]}, "run_times": {"this_property": ["Drawing of randomly displaced supercells: 2 s on 4 vCPUs (Intel Xeon).", "r²SCAN single point, 68 runs: from 9 s (80 atoms, 4 k-points) to 22 s (100 atoms, 4 k-points) on 16 vCPUs, summing to 16 min.", "r²SCAN single point, 6 runs (60 atoms, 6 k-points): 21 to 28 s each on 4 vCPUs (AMD EPYC), summing to 2.5 min.", "r²SCAN DFPT permittivity and Born charges with their ground state (20 atoms, 36 k-points, further k-points of its own for the field's response): 27 s on 16 vCPUs (AMD EPYC).", "phono3py and FourPhonon, phonon Boltzmann transport with three-phonon scattering and randomly sampled four-phonon processes, after a fit of force constants to given forces (20 atoms, 315 three-phonon q-points): 5.1 min on 16 vCPUs (Intel Xeon).", "Together these used 5.9 vCPU-hours."]}}